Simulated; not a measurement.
{"formula": "AgCrZrS4", "space_group": "P2/m", "property": "magnetocrystalline anisotropy and orbital moments", "method": {"name": "r²SCAN with spin–orbit coupling, in the projected form, by second variation", "program": "dft", "known_error": "On insulators with first-row d³ or high-spin d⁵ ions in our tests, it missed the measured anisotropy by up to 0.35 meV per magnetic atom. On eight of those in the DFT code, second variation missed by up to 0.13 meV, which was half of that crystal's measured value, and gave the wrong sign for one with a tiny anisotropy. r²SCAN has no unique form for spins that can tilt. On 60 random magnets with small cells, in the DFT code but with older PAW data and coarser k-meshes, the spin–orbit part in its multicollinear form, which we trust less, differed from the projected form's by a median of 21%, and had the other sign for 6. In the projected form, second variation came within 10% of self-consistent runs for 56 of the 58 of those that had both."}, "notes": ["The anisotropy is for 0 K, and includes the dipolar energy. We haven't tested the orbital moments against measurements.", "An element's sites are numbered as they come in the structure.", "The remaining notes are on the crystal's structure and ground state.", "r²SCAN can choose the wrong magnetic order, or give one to a crystal that really has none."], "caution": "Some of these results are doubtful; see the notes after them.", "values": {"anisotropy_constant_MJ_per_m3": 0.0072, "anisotropy_energy_meV_per_magnetic_atom": 0.0065, "easy_axis": "[−0.03 0 1]", "hard_axis": "[1 0 0.04]", "direction_is_clear_of_the_known_error": false, "orbital_moments_μB": {"spins along [−0.03 0 1]": {"Cr": -0.018}, "spins along b": {"Cr": -0.019}}}, "structure": {"cell": {"a": 6.176, "b": 3.613, "c": 6.457, "beta": 91.18}, "sites": [["Ag", "1a", 0, 0, 0], ["Cr", "1c", 0, 0, 0.5], ["Zr", "1h", 0.5, 0.5, 0.5], ["S", "2m", 0.319, 0, 0.2775], ["S", "2n", 0.1568, 0.5, 0.7141]], "relaxed_in": "r²SCAN", "starting_structure": "a calculated one from the Materials Project"}, "ground_state": {"method": "r²SCAN", "program": "dft", "energy_above_hull_meV_per_atom": 28, "magnetic_order": "antiferromagnetic"}, "notes_on_the_results": {"notes": ["In the calculated order, spins are parallel out to 3.61 Å, and opposed in all of the Cr–Cr pairs at 6.18 Å and in all at 6.46 Å. The real crystal's pattern can be another.", "Spin–orbit coupling is added to the collinear state by second variation. In r²SCAN the spin moments within atomic spheres are Cr ±2.77, S2 ±0.04 μB. Without spin–orbit coupling, and on a rough k-mesh, the gap is about 1.1 eV.", "The easiest direction comes out as [−0.03 0 1]. Spins along b cost 0.0065 meV per magnetic atom more, and along [1 0 0.04], the hardest, 0.0476. The barrier between the first two is K = 0.0072 MJ/m³, to within about 0.0002 from the k-points and their smearing. K is less than semilocal functionals usually miss by in an insulator, so which direction is easier isn't settled.", "In meV per magnetic atom, the energy along b less that along [−0.03 0 1] is made of +0.041 from spin–orbit coupling in second variation and −0.034 from the dipolar fields between the atoms (without a sample's shape). Half the change in each element's spin–orbit energy is Ag +0.005, Cr +0.036, Zr −0.002, S +0.002. That splits what two elements cause together equally between them, and would add up to the first part if second order were exact.", "Orbital moments are means over a site's atoms, projected on orthogonalised (Löwdin) atomic orbitals, in second variation, and positive where parallel to the atom's spin.", "The dipolar part is summed over the spin density of the run without spin–orbit coupling. It leaves out each atom's field on itself, taking an atom to be all the points that lie nearest to it. With touching spheres as the atoms, it would be −0.033 meV per magnetic atom, in place of −0.034.", "In its projected form, r²SCAN sees the spin density only along the direction that is being tested, so a tilt of the spins away from that direction has no exchange field.", "The finest k-mesh has 576 points, with a smearing of 0.05 eV. The directions are compared by their free energies at that smearing. The PAW data and the cutoff, of 528 eV, are the defaults of the DFT code.", "The remaining notes are on the crystal's structure and ground state.", "Another structure of this formula, one from the Materials Project in space group Imma, lies 23 meV per atom below the crystal.", "Without a U, the gap in r²SCAN of a compound with moments on an open d shell can be several times too narrow."]}, "run_times": {"this_property": ["r²SCAN single point (14 atoms, 72 k-points, spin-polarised): 22 s on 4 vCPUs (Intel Xeon).", "NumPy and SciPy, dipolar sum over the spin density: 8 s on 4 vCPUs (Intel Xeon).", "r²SCAN single point with force-theorem magnetic anisotropy, continued from the converged state (14 atoms, 72 k-points, 576-point k-mesh for the non-self-consistent bands, spin-polarised): 3.1 min on 4 vCPUs (Intel Xeon).", "Together these used 14 vCPU-minutes."]}}